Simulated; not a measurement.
{"formula": "InAlAs2", "space_group": "P-4m2", "property": "point defect", "of": {"defect": "Mg on In's site"}, "method": {"name": "HSE06 supercell at one k-point, with the atoms held where r²SCAN+rVV10 left them after a search in PBEsol, and corrected for its size", "program": "VASP 6.6.1, with our DFT code for the band gap and the permittivities, and pydefect 0.10.1 for the correction", "known_error": "Only two deep acceptors' levels were checked, which were 0.06 and 0.13 eV deeper than measured."}, "notes": ["Charges from +1 to −1 were calculated, in a supercell of 48 atoms whose images lie 11.0 Å apart. There, at one mean-value k-point, away from Γ, VASP relaxed eight defect structures with PBEsol, and then, with r²SCAN+rVV10, the best at each charge that the defect held. A relaxation stops, often at its first step in the second functional, once it is predicted to gain under 4 meV more in the first or 8 meV in the second, and that gain is counted. One that runs out of steps may have up to 50 meV left. The size correction (after Kumagai and Oba) uses a static permittivity of 12.1 to 12.3 by axis.", "Only the nearest neighbours are listed, so longer bonds may be left out.", "A shallow level's depth isn't the hybrid's own, since the model takes its mass and permittivity from the study in r²SCAN.", "The remaining notes are on the crystal's structure and ground state.", "The gap in r²SCAN+rVV10 is typically 20 to 30% too narrow, by our tests."], "caution": "The crystal's structure or ground state is in some doubt; see the notes after the results.", "structure": {"cell": {"a": 4.144, "c": 5.875}, "sites": [["In", "1a", 0, 0, 0], ["Al", "1c", 0.5, 0.5, 0.5], ["As", "2g", 0, 0.5, 0.2714]], "relaxed_in": "r²SCAN+rVV10", "starting_structure": "a calculated one, made by putting other elements into a structure from the Materials Project or the Crystallography Open Database and relaxing it with the learned potential PET-OMat"}, "values": {"host_band_gap_eV": 1.53, "stable_charges": [0, -1], "transition_levels": [{"charges": "0/-1", "above_valence_band_eV": 0.04, "below_conduction_band_eV": 1.49, "kind": "shallow acceptor"}]}, "ground_state": {"method": "r²SCAN+rVV10", "program": "our DFT code", "energy_above_hull_meV_per_atom": 12, "magnetic_order": "none"}, "notes_on_the_results": {"notes": ["VASP then ran HSE06 on two of the defect's structures and on the perfect cell, with the atoms held. Those are the states that were stable in r²SCAN or might become so, and the hybrid hasn't tested any other charge. The valence-band top is the perfect cell's highest level, moved by r²SCAN's step from its k-point to the true top, and the gap of 1.5 eV is HSE06's by our DFT code.", "As the Fermi level rises through the gap, the defect's charge goes from 0 to −1. (0/−1) is shallow: no deeper state of its hole was found, and a hydrogen-like model with a calculated band mass of 0.4 free-electron masses binds it by roughly 0.036 eV. No positive state was found to be stable in the gap.", "Counting from the valence-band top, the study from r²SCAN+rVV10's energies, in the same gap, has (0/−1) shallow, about 0.036 eV from the valence-band top by a hydrogen-like model.", "At a charge of −1, it has 4 As at 2.56 Å, where In had 4 As at 2.61 Å.", "The remaining notes are on the crystal's structure and ground state.", "Another structure of this formula, one from Alexandria in space group I-42d, lies 12 meV per atom below the crystal."]}, "run_times": {"this_property": ["Our DFT code, r²SCAN single point, 2 runs (4 atoms): 4 s (96 k-points) and 5 s (392 k-points) on 4 vCPUs (AMD EPYC).", "Our DFT code, r²SCAN single point with band energies, 3 runs (4 atoms): from 3 s (96 k-points, bands at 14 k-points) to 5 s (96 k-points, bands at 78 k-points) on 4 vCPUs (AMD EPYC), summing to 12 s.", "Our DFT code, HSE06 single point with band energies (4 atoms, 245 k-points, bands at 4 k-points): 38 s on 16 vCPUs (AMD EPYC).", "Our DFT code, r²SCAN DFPT Γ-point phonons, permittivity and Born charges with their ground state (4 atoms, 216 k-points, 1,000-point k-mesh for the density and further k-points of its own for the field's response): 79 s on 4 vCPUs (Intel Xeon 6975P-C).", "pydefect, finite-size charge corrections, 8 runs: 2 to 3 s each on 4 vCPUs (AMD EPYC), summing to 22 s.", "Its runs, timed or not, include those on the perfect crystal, and the semilocal search for the defect's structures."]}}